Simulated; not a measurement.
{"formula": "SrPtF6", "space_group": "P-31c", "property": "relaxed structure and formation energy", "method": {"name": "r²SCAN", "program": "our DFT code", "known_error": "On oxides and halides in our tests, it missed measured formation enthalpies by 0.07 eV per atom and volumes by 1% on average. Its competing phases and elements may have used any of our builds. Put on one zero, their energies agreed within 0.13 meV per atom in nine of ten, but about one magnetic run in fifty ended in another state."}, "notes": ["The values with spin–orbit coupling rest on a further run, with no atom moved. All the others leave it out. In our tests on six compounds, our DFT code and VASP differed by 0.01 eV per atom on average in the coupling's effect on the formation energy.", "The hull is built from a list of measured and predicted phases of these elements, in the same method. Most of those were relaxed by a learned potential and then loosely by DFT, which in a few left the potential's cell as it was.", "In our tests the cohesive energies of 22 transition metals missed by 0.4 eV per atom on average, and a compound carries its elements' errors in proportion.", "The formation energy is relative to fcc Sr (ferromagnetic in r²SCAN, unlike the real metal; the moments lower that metal by about 8 meV per Sr atom), fcc Pt and F₂ molecules.", "In our tests on compounds of Rh, Ir, Pd, Pt or Au with oxygen or a halogen, the gap in r²SCAN was typically 30 to 50% narrower than HSE06's, which may itself be too wide.", "With spin–orbit coupling a gap in r²SCAN is usually too narrow, so it needn't be nearer the real one than the gap without."], "caution": "Some of these results are doubtful; see the notes after them.", "values": {"formation_energy_eV_per_atom": -2.598, "energy_above_hull_meV_per_atom": 36, "cohesive_energy_eV_per_atom": 4.19, "band_gap_eV": 3.2, "gap_is_direct": true, "least_direct_gap_eV": 3.2, "density_g_per_cm3": 5.25, "volume_Å3_per_atom": 15.69, "magnetic_order": "none", "formation_energy_with_spin_orbit_eV_per_atom": -2.616, "band_gap_with_spin_orbit_eV": 3.01, "least_direct_gap_with_spin_orbit_eV": 3.01, "dimensions_of_bonding": 3, "is_polar": false, "nearest_neighbours_Å": {"Pt–F": 1.94, "Sr–F": 2.44}, "neighbours": {"Sr": "6 F at 2.44 Å [SrF₆ octahedron, angles 87 to 95°]", "Pt": "6 F at 1.94 Å [PtF₆ octahedron]", "F": "1 Pt at 1.94 Å and 1 Sr at 2.44 Å"}, "lowest_mixture_of_other_formulas": [{"formula": "PtF4", "space_group": "Fdd2", "share_of_atoms": 0.625, "formation_energy_eV_per_atom": -1.44, "structure_is_from": "the Materials Project"}, {"formula": "SrF2", "space_group": "Fm-3m", "share_of_atoms": 0.375, "formation_energy_eV_per_atom": -4.24, "structure_is_from": "the Materials Project"}], "energy_above_that_mixture_meV_per_atom": -107}, "structure": {"cell": {"a": 5.304, "c": 10.307}, "sites": [["Sr", "2c", "1/3", "2/3", 0.25], ["Pt", "2b", 0, 0, 0], ["F", "12i", 0.0259, 0.3066, 0.6118]], "relaxed_in": "r²SCAN", "before_relaxation": {"source": "a calculated one from the Alexandria database", "space_group": "P-31c", "cell": {"a": 5.452, "c": 10.366}, "sites": [["Sr", "2c", "1/3", "2/3", 0.25], ["Pt", "2b", 0, 0, 0], ["F", "12i", 0.0155, 0.2994, 0.6122]]}}, "notes_on_the_results": {"notes": ["A learned potential took the relaxation's first steps, and DFT finished it. Its relaxation looked for no distortion of lower symmetry, except any that an order of spins or orbitals brings. A separate calculation of its harmonic phonons, in the same method, gave an imaginary mode. That may mean that the crystal would distort at 0 K. These values are for the structure as given.", "Through its 6 F, Sr shares corners with 6 Pt. Through its 6 F, Pt shares corners with 6 Sr.", "The crystal lies 36 meV per atom above another structure of this formula, one from our own calculations in space group R-3. That structure has a formation energy of −2.634 eV per atom and 12.8 Å³ per atom, and is listed with 8 atoms in its primitive cell. On its own mesh of k-points, that structure's gap is 3.2 eV in r²SCAN.", "No moments survive from a start with parallel spins.", "The band gap is direct, at M."]}, "run_times": {"relaxation_and_ground_state": ["The learned potential PET-MAD, first guess at the structure, which DFT may not use (16 atoms): 11 s on 4 vCPUs (AMD EPYC).", "Our DFT code, r²SCAN single point, 3 runs (16 atoms): from 7 s (32 k-points) to 18 s (196 k-points) on 4 vCPUs (AMD EPYC), summing to 37 s.", "Our DFT code, r²SCAN relaxation (16 atoms, 48 k-points, 6 steps): 15 s on 4 vCPUs (AMD EPYC).", "Our DFT code, r²SCAN single point with band energies, 2 runs (16 atoms, 48 k-points): 9 s (bands at 6 k-points) and 12 s (bands at 37 k-points) on 4 vCPUs (AMD EPYC).", "Our DFT code, r²SCAN+SOC single point with band energies, 2 runs (16 atoms, 32 k-points): 12 s (bands at 9 k-points) and 12 s (with a search for the band edges over many further k-points) on 16 vCPUs (AMD EPYC).", "Together these used 12 vCPU-minutes."]}}